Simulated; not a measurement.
{"series": "recombinative desorption, as the reaction changes (crystal: AlN; face: (0001)-2×2 with N adatoms; cover of the other sites: H; site: an adatom and the nearest rest atom)", "what_changes": "the reaction", "about": "These values are gathered from the members' own records, and the series may have further members that aren't given here. A pair of members is compared in the methods that have both. The methods disagree on it if two put it in opposite orders, each by more than any stated margin, and it's otherwise too close to tell if one is within that margin. Signs are counted likewise. A percentage is null where the mean size is within the margin. Agreement between methods doesn't show that they're right.", "quantities": [{"quantity": "the barrier from the lowest earlier minimum on the surface to the saddle, in eV", "methods_and_checks": ["Plane-wave PAW DFT on slabs in VASP 6.6.1, with no zero-point terms. A learned potential proposed the structures, r²SCAN+rVV10 converged them, and any other method is a single point on those. This sort of step missed our check against measurements. Against 6 measured barriers to the desorption of H₂ from Si, Ge and diamond, and of HCl and HBr from Ge, with zero-point terms added and the lowest of our mechanisms for each, r²SCAN+rVV10 was off by 0.33 eV on average (15% of their mean size), and too high in 4. On the same structures the error was 0.34 eV (15%) in HSE06-D3(BJ), 0.43 eV (19%) in rev-vdW-DF2, 0.49 eV (21%) in RPBE. Of 8 differences over 0.3 eV between those cases, r²SCAN+rVV10 had the right sign in 8, and was off by 0.63 eV (39%) on average. Most of the references rest on desorption peaks with an assumed prefactor, and are uncertain by about 15%. The largest misses, on diamond, are each for one mechanism. These checks, and any counts of repeated searches, are from calculations in our DFT code, another code. On our DFT code's structures for 81 cases, VASP's barriers and energies differed from that code's by a mean 0.016 eV in r²SCAN+rVV10 (1.4% of their mean size), by 0.009 eV or less in HSE06-D3(BJ) and RPBE (under 1%), and by 0.031 eV in rev-vdW-DF2 (3%). In the 38 quickest of 64 cases that were repeated whole, r²SCAN+rVV10's values differed by a median 0.013 eV (1%). But three of those searches ended with another path or site, and had values up to fourfold, or 1.5 eV, apart. RPBE has no dispersion term, so can put a state that dispersion binds, as it does a large adsorbed molecule, far too high. The methods' agreement is therefore also counted without it."], "members": [{"member": "H* + H* → H₂(g), at an adatom and the nearest rest atom (N–H and Al–H)", "r²SCAN+rVV10": 2.96, "HSE06-D3(BJ)": 3.02, "rev-vdW-DF2": 2.8, "RPBE": 2.81}, {"member": "NH₂* + H* → NH₃(g), at an adatom and the nearest rest atom (N–H and Al–NH₂)", "r²SCAN+rVV10": 2.08, "HSE06-D3(BJ)": 2.1, "rev-vdW-DF2": 1.95, "RPBE": 1.96}], "agreement": {"margin": 0.03, "all methods but RPBE": {"on_each_member's_sign": {"agree": 2, "disagree": 0}, "on_each_pair's_order": {"agree": 1, "disagree": 0}}, "all methods": {"on_each_member's_sign": {"agree": 2, "disagree": 0}, "on_each_pair's_order": {"agree": 1, "disagree": 0}}, "HSE06-D3(BJ) against r²SCAN+rVV10": {"on_each_member's_sign": {"agree": 2, "disagree": 0}, "on_each_pair's_order": {"agree": 1, "disagree": 0}, "mean_difference": 0.04, "mean_absolute_difference_as_percent_of_the_mean_size": 1.6, "mean_absolute_difference_in_changes_between_members_as_percent_of_their_mean_size": 4.5}, "rev-vdW-DF2 against r²SCAN+rVV10": {"on_each_member's_sign": {"agree": 2, "disagree": 0}, "on_each_pair's_order": {"agree": 1, "disagree": 0}, "mean_difference": -0.145, "mean_absolute_difference_as_percent_of_the_mean_size": 5.8, "mean_absolute_difference_in_changes_between_members_as_percent_of_their_mean_size": 3.4}, "RPBE against r²SCAN+rVV10": {"on_each_member's_sign": {"agree": 2, "disagree": 0}, "on_each_pair's_order": {"agree": 1, "disagree": 0}, "mean_difference": -0.135, "mean_absolute_difference_as_percent_of_the_mean_size": 5.4, "mean_absolute_difference_in_changes_between_members_as_percent_of_their_mean_size": 3.4}}}, {"quantity": "the largest rise on the whole way from the reactants to the products, any desorption included, in eV", "methods_and_checks": ["Plane-wave PAW DFT on slabs in VASP 6.6.1, with no zero-point terms. A learned potential proposed the structures, r²SCAN+rVV10 converged them, and any other method is a single point on those. This sort of step missed our check against measurements. Against 6 measured barriers to the desorption of H₂ from Si, Ge and diamond, and of HCl and HBr from Ge, with zero-point terms added and the lowest of our mechanisms for each, r²SCAN+rVV10 was off by 0.33 eV on average (15% of their mean size), and too high in 4. On the same structures the error was 0.34 eV (15%) in HSE06-D3(BJ), 0.43 eV (19%) in rev-vdW-DF2, 0.49 eV (21%) in RPBE. Of 8 differences over 0.3 eV between those cases, r²SCAN+rVV10 had the right sign in 8, and was off by 0.63 eV (39%) on average. Most of the references rest on desorption peaks with an assumed prefactor, and are uncertain by about 15%. The largest misses, on diamond, are each for one mechanism. These checks, and any counts of repeated searches, are from calculations in our DFT code, another code. On our DFT code's structures for 81 cases, VASP's barriers and energies differed from that code's by a mean 0.016 eV in r²SCAN+rVV10 (1.4% of their mean size), by 0.009 eV or less in HSE06-D3(BJ) and RPBE (under 1%), and by 0.031 eV in rev-vdW-DF2 (3%). In the 38 quickest of 64 cases that were repeated whole, r²SCAN+rVV10's values differed by a median 0.013 eV (1%). But three of those searches ended with another path or site, and had values up to fourfold, or 1.5 eV, apart. RPBE has no dispersion term, so can put a state that dispersion binds, as it does a large adsorbed molecule, far too high. The methods' agreement is therefore also counted without it."], "members": [{"member": "H* + H* → H₂(g), at an adatom and the nearest rest atom (N–H and Al–H)", "r²SCAN+rVV10": 2.96, "HSE06-D3(BJ)": 3.02, "rev-vdW-DF2": 2.8, "RPBE": 2.81}, {"member": "NH₂* + H* → NH₃(g), at an adatom and the nearest rest atom (N–H and Al–NH₂)", "r²SCAN+rVV10": 3.74, "HSE06-D3(BJ)": 3.71, "rev-vdW-DF2": 3.52, "RPBE": 3.0}], "agreement": {"margin": 0.03, "all methods but RPBE": {"on_each_member's_sign": {"agree": 2, "disagree": 0}, "on_each_pair's_order": {"agree": 1, "disagree": 0}}, "all methods": {"on_each_member's_sign": {"agree": 2, "disagree": 0}, "on_each_pair's_order": {"agree": 1, "disagree": 0}}, "HSE06-D3(BJ) against r²SCAN+rVV10": {"on_each_member's_sign": {"agree": 2, "disagree": 0}, "on_each_pair's_order": {"agree": 1, "disagree": 0}, "mean_difference": 0.015, "mean_absolute_difference_as_percent_of_the_mean_size": 1.3, "mean_absolute_difference_in_changes_between_members_as_percent_of_their_mean_size": 11.5}, "rev-vdW-DF2 against r²SCAN+rVV10": {"on_each_member's_sign": {"agree": 2, "disagree": 0}, "on_each_pair's_order": {"agree": 1, "disagree": 0}, "mean_difference": -0.19, "mean_absolute_difference_as_percent_of_the_mean_size": 5.7, "mean_absolute_difference_in_changes_between_members_as_percent_of_their_mean_size": 7.7}, "RPBE against r²SCAN+rVV10": {"on_each_member's_sign": {"agree": 2, "disagree": 0}, "on_each_pair's_order": {"agree": 1, "disagree": 0}, "mean_difference": -0.445, "mean_absolute_difference_as_percent_of_the_mean_size": 13.3, "mean_absolute_difference_in_changes_between_members_as_percent_of_their_mean_size": 75.6}}}, {"quantity": "the reaction energy, in eV", "methods_and_checks": ["Plane-wave PAW DFT on slabs in VASP 6.6.1, with no zero-point terms. A learned potential proposed the structures, r²SCAN+rVV10 converged them, and any other method is a single point on those. This sort of step missed our check against measurements. Against 6 measured barriers to the desorption of H₂ from Si, Ge and diamond, and of HCl and HBr from Ge, with zero-point terms added and the lowest of our mechanisms for each, r²SCAN+rVV10 was off by 0.33 eV on average (15% of their mean size), and too high in 4. On the same structures the error was 0.34 eV (15%) in HSE06-D3(BJ), 0.43 eV (19%) in rev-vdW-DF2, 0.49 eV (21%) in RPBE. Of 8 differences over 0.3 eV between those cases, r²SCAN+rVV10 had the right sign in 8, and was off by 0.63 eV (39%) on average. Most of the references rest on desorption peaks with an assumed prefactor, and are uncertain by about 15%. The largest misses, on diamond, are each for one mechanism. These checks, and any counts of repeated searches, are from calculations in our DFT code, another code. On our DFT code's structures for 81 cases, VASP's barriers and energies differed from that code's by a mean 0.016 eV in r²SCAN+rVV10 (1.4% of their mean size), by 0.009 eV or less in HSE06-D3(BJ) and RPBE (under 1%), and by 0.031 eV in rev-vdW-DF2 (3%). In the 38 quickest of 64 cases that were repeated whole, r²SCAN+rVV10's values differed by a median 0.013 eV (1%). But three of those searches ended with another path or site, and had values up to fourfold, or 1.5 eV, apart. RPBE has no dispersion term, so can put a state that dispersion binds, as it does a large adsorbed molecule, far too high. The methods' agreement is therefore also counted without it."], "members": [{"member": "H* + H* → H₂(g), at an adatom and the nearest rest atom (N–H and Al–H)", "r²SCAN+rVV10": 2.95, "HSE06-D3(BJ)": 3.02, "rev-vdW-DF2": 2.78, "RPBE": 2.58}, {"member": "NH₂* + H* → NH₃(g), at an adatom and the nearest rest atom (N–H and Al–NH₂)", "r²SCAN+rVV10": 3.74, "HSE06-D3(BJ)": 3.71, "rev-vdW-DF2": 3.52, "RPBE": 3.0}], "agreement": {"margin": 0.03, "all methods but RPBE": {"on_each_member's_sign": {"agree": 2, "disagree": 0}, "on_each_pair's_order": {"agree": 1, "disagree": 0}}, "all methods": {"on_each_member's_sign": {"agree": 2, "disagree": 0}, "on_each_pair's_order": {"agree": 1, "disagree": 0}}, "HSE06-D3(BJ) against r²SCAN+rVV10": {"on_each_member's_sign": {"agree": 2, "disagree": 0}, "on_each_pair's_order": {"agree": 1, "disagree": 0}, "mean_difference": 0.02, "mean_absolute_difference_as_percent_of_the_mean_size": 1.5, "mean_absolute_difference_in_changes_between_members_as_percent_of_their_mean_size": 12.7}, "rev-vdW-DF2 against r²SCAN+rVV10": {"on_each_member's_sign": {"agree": 2, "disagree": 0}, "on_each_pair's_order": {"agree": 1, "disagree": 0}, "mean_difference": -0.195, "mean_absolute_difference_as_percent_of_the_mean_size": 5.8, "mean_absolute_difference_in_changes_between_members_as_percent_of_their_mean_size": 6.3}, "RPBE against r²SCAN+rVV10": {"on_each_member's_sign": {"agree": 2, "disagree": 0}, "on_each_pair's_order": {"agree": 1, "disagree": 0}, "mean_difference": -0.555, "mean_absolute_difference_as_percent_of_the_mean_size": 16.6, "mean_absolute_difference_in_changes_between_members_as_percent_of_their_mean_size": 46.8}}}]}